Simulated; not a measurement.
{"formula": "Ca4Al6WO16", "space_group": "I-43m", "property": "relaxed structure and ground state", "method": {"name": "optB88-vdW", "program": "VASP 6.6.1", "in_general": "The crystal is relaxed with density functional theory in VASP, a plane-wave PAW code, using optB88-vdW, a nonlocal van der Waals functional, with spin. DFT starts from a learned potential's guess (PET-MAD or PET-OMat) where that lies near the starting structure, and from the starting structure too where the guess goes far. A few collinear magnetic orders are tried wherever a moment survives, and the relaxation keeps the starting symmetry unless such an order lowers it. All this is at 0 K, for perfectly ordered crystals, without zero-point energy, spin–orbit coupling or a Hubbard U. VASP gives the energies, forces and stresses, and our own optimiser moves the atoms and the cell, with the stress corrected for the finite cutoff."}, "values": {"volume_Å3_per_atom": 15.35, "density_g_per_cm3": 3.05, "formation_energy_eV_per_atom": -3.209, "band_gap_eV": 3.96, "least_direct_gap_eV": 3.96, "magnetic_order": "none"}, "structure": {"cell": {"a": 9.393}, "sites": [["Ca", "8c", 0.2507, 0.2507, 0.2507], ["Al", "12d", 0.25, 0.5, 0], ["W", "2a", 0, 0, 0], ["O", "8c", 0.1101, 0.1101, 0.1101], ["O", "24g", 0.1529, 0.1529, 0.5466]], "relaxed_in": "optB88-vdW", "starting_structure": "a calculated one from the Materials Project", "before_relaxation": {"space_group": "I-43m", "cell": {"a": 9.46}, "sites": [["Ca", "8c", 0.249, 0.249, 0.249], ["Al", "12d", 0.25, 0.5, 0], ["W", "2a", 0, 0, 0], ["O", "8c", 0.1104, 0.1104, 0.1104], ["O", "24g", 0.1534, 0.1534, 0.5437]]}}, "notes_on_the_results": {"notes": ["Relaxed Ca₄Al₆WO₁₆: space group I-43m, 27 atoms in the primitive cell, 15.35 Å³ per atom, 3.05 g/cm³", "Neighbours: Ca has 7 O (1 at 2.29, 3 at 2.31 and 3 at 3.07 Å). Al has 4 O at 1.76 Å [AlO₄ tetrahedron, angles 106 to 117°]. W has 4 O at 1.79 Å [WO₄ tetrahedron]. O1 has 1 W at 1.79 Å and 1 Ca at 2.29 Å. O2 has 2 Al at 1.76 Å (142° apart) and 2 Ca at 2.31 and 3.07 Å. The shortest Ca–Al distance is 3.32 Å and Al–Al 3.32 Å.", "Formation energy: −3.209 eV per atom, from fcc Ca (space group Fm-3m), fcc Al (space group Fm-3m), bcc W (space group Im-3m) and O₂ molecules.", "Magnetism: no moments survive from a start with parallel spins.", "Band gap (optB88-vdW): 3.96 eV, direct, at Γ."]}, "run_times": {"this_calculation": ["The learned potential PET-MAD, first guess at the structure, which DFT may not use (27 atoms): 17 s on 4 vCPUs (AMD EPYC).", "VASP, optB88-vdW single point, 2 runs (27 atoms): 76 s (4×4×4 k-mesh) and 2.7 min (3×3×3 k-mesh, spin-polarised, light settings) on 32 vCPUs (AMD EPYC).", "The learned potential PET-OMat, finite-difference Hessian to precondition DFT's relaxation (27 atoms): 9 s on 4 vCPUs (AMD EPYC).", "VASP, optB88-vdW relaxation (27 atoms, 3×3×3 k-mesh, 4 steps): 2.7 min on 32 vCPUs (AMD EPYC).", "VASP, optB88-vdW single point with band energies (27 atoms, 3×3×3 k-mesh, bands at 24 k-points): 5.0 min on 32 vCPUs (AMD EPYC).", "Together these used 6.3 vCPU-hours."]}}